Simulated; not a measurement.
{"formula": "Hf6RuTe2", "space_group": "P-62m", "property": "orbital make-up of the electronic states", "method": {"name": "r²SCAN, with Löwdin's projections of the states", "program": "our DFT code", "known_error": "In our tests on 61 crystals, our DFT code and VASP agreed within 0.05 eV on a centre and 1 point on a share nine times in ten, but another choice of orbitals often changes a share by 10 to 60% of itself, and typically moves a centre by 0.1 eV, or by 0.3 for an early metal's d and 0.7 for a metal's p."}, "notes": ["Our DFT code projects the states on free atoms' orbitals, made orthogonal by Löwdin's method, and our own script averages over energy, so counts and shares are approximate.", "A shell's centre is the mean energy of the middle 80% of its filled states, over all its element's atoms, and its marks are the means around their 10% and 90% points. Its count includes its share of the bonds, so a formally empty shell has one too.", "Energies are from the Fermi level, and states are counted down to −12 eV, or −17 for Hf 5d, Te 5s and Te 5p. A shell may have gaps between its marks, so its centre is a mean and needn't be a level. Weight in a distant band can pull a mark far out, and the centre too.", "Densities of states are of both spins, and are converged to about 5%, except beside narrow peaks and in dips. Those at the Fermi level are averaged over about 0.1 eV, so beside a steep edge they take in its tail.", "The rest of the states lies in shells that aren't named, such as most elements' outer s, or in no orbital, as between the atoms. Most metals' empty p shells aren't projected on, so their neighbours' counts and shares take in part of that weight.", "These states are calculated without spin–orbit coupling, which would split Hf 5d and Te 5p."], "structure": {"cell": {"a": 7.806, "c": 3.562}, "sites": [["Hf", "3f", 0.402, 0, 0], ["Hf", "3g", 0.7517, 0, 0.5], ["Ru", "1a", 0, 0, 0], ["Te", "2d", "1/3", "2/3", 0.5]], "relaxed_in": "r²SCAN", "starting_structure": "a calculated one from the Open Quantum Materials Database"}, "values": {"filled_shells": {"Hf 5d": {"electrons_per_atom": 3.2, "centre_eV": -2.27, "lower_mark_eV": -6.0, "upper_mark_eV": -0.4}, "Ru 4d": {"electrons_per_atom": 7.3, "centre_eV": -2.86, "lower_mark_eV": -3.7, "upper_mark_eV": -1.0}, "Te 5s": {"electrons_per_atom": 1.6, "centre_eV": -13.55, "lower_mark_eV": -14.2, "upper_mark_eV": -10.5}, "Te 5p": {"electrons_per_atom": 4.1, "centre_eV": -5.47, "lower_mark_eV": -7.1, "upper_mark_eV": -2.8}}, "states_at_the_fermi_level_per_eV_per_atom": 0.5, "mean_states_per_eV_per_atom_in_ranges_from_the_fermi_level": {"−1.5 to 0 eV": 0.74, "−0.3 to 0 eV": 0.56, "0 to 0.3 eV": 0.55, "0 to 1.5 eV": 0.76}, "shares_at_the_fermi_level_percent": {"Hf 5d": 80, "Ru 4d": 9, "Te 5p": 2, "the rest": 9}, "states_at_the_fermi_level_per_eV_per_atom_of_its_element": {"Hf 5d": 0.6, "Ru 4d": 0.39, "Te 5s": 0.01, "Te 5p": 0.039}}, "ground_state": {"method": "r²SCAN", "program": "our DFT code", "energy_above_hull_meV_per_atom": 68, "magnetic_order": "none"}, "notes_on_the_results": {"notes": ["Within 1.5 eV of the Fermi level the density of states, per eV and atom and averaged over about 0.1 eV, is highest (1.28) at +1.45 eV. Within 1.5 eV of the Fermi level it is lowest (0.50) at the Fermi level."]}, "run_times": {"this_property": ["Our DFT code, r²SCAN single point with density of states (9 atoms, 360 k-points, 1,800-point k-mesh for the density of states): 27 s on 16 vCPUs (AMD EPYC)."]}}